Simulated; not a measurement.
{"title": "Selective deposition: binding and first reactions of SnCl₄ [tin tetrachloride] on amorphous SiO₂ with 4.1 OH per nm²", "notation": "A star marks what is bound to the surface.", "series": [{"series": "Selective deposition: SnCl₄ [tin tetrachloride] on each surface", "what_changes": "the surface"}, {"series": "Selective deposition: each precursor on amorphous SiO₂ with 4.1 OH per nm²", "what_changes": "the precursor"}], "method": {"slab": "The slab was cut from a glass that the learned potential PET-MAD-S 1.6 quenched from the melt, and that r²SCAN+rVV10 relaxed to zero stress. Its lower part is held, and the cut bonds there are capped with H or OH. That potential chose which silanols to condense, and annealed the top, and r²SCAN+rVV10 then chose among several forms. For this record DFT relaxed all but the 34 held atoms of the slab's 101 (Si₂₉H₁₂O₆₀), in a periodic cell of 12.05 by 12.04 Å at 91° (1.45 nm²) that is 30 Å high.", "dft": "Plane-wave PAW DFT, with a cutoff of 540 eV (around which the plane waves fade out), the Γ point alone, Gaussian smearing of 0.01 eV and a dipole correction. Each gas is one molecule in a box, at the same cutoff. Structures were converged on r²SCAN+rVV10's own forces, to 0.03 eV/Å unless a doubt says otherwise, by our optimiser, in which a learned potential only chooses the next point. Each energy is then a single point with a search for lower electronic states, magnetic ones included. The values in HSE06-D3(BJ), optB88-vdW, rev-vdW-DF2 and ωB97M-V are such single points on r²SCAN+rVV10's structures, and not those methods' own minima or saddles.", "search_for_poses": "Poses of the whole molecule were proposed by the learned potential PET-MAD-S 1.6.0 and another learned potential, from 208 starts and by brief heating. DFT relaxed 6 of the lowest. The bound state is the lowest that stayed whole, of those and of the reactions' own starts, and a lower one may exist.", "search_for_reactions": "The sorts of reaction were chosen by rule, from the molecule's groups and the face's sites. Each was searched with the potential PET-MAD (PET-MAD-S 1.6, learned from r²SCAN without spin), with D3(BJ) added, from many docked starts at a few sites of each kind and from the lowest poses, by climbing from half-made bonds and by driving them. A second search with a learned potential proposed further paths. DFT followed the likeliest paths of the likeliest sorts, going by their tops and by how firmly their products are held. A product is its own path's, and a lower one may lie at another site. A saddle has a negative curvature in DFT, and was followed down on both sides. No barrier was searched for between the gas, the bound state and a path's own start. A lower path, or another reaction altogether, may exist.", "warnings": "The optimiser's points go through the program's interface for dynamics, which can warn of a trajectory's energy whenever the search jumps to an unrelated structure. A real change of electronic state at a given structure shows against its single point, and is then listed as a doubt.", "states": "All of these are r²SCAN+rVV10's, unless a key names another method. An atom's number is its place in the cell, and a bonded neighbour is any atom within about 1.3 times the sum of the covalent radii, which at a saddle can be a mere contact. Energies count from the surface before the step, with any arriving gas far away. An imaginary wavenumber is from DFT's curvature along a direction that the optimiser's model gave, so its size is a lower limit. A slab's gap and edges are those of the whole thin slab at its k-points, surface states and underside included, so they aren't the material's own. Where a molecule has no bound empty level, its LUMO is a state of its box. The dipole is the whole cell's, and is positive where its positive end is on top. Lists of vibrations hold the other atoms still, and so can give a smaller imaginary one. Positions are those of the molecule and the atoms that hold it, with the vacuum along +z."}, "known_errors": ["This method's transition states missed our check against measurements: r²SCAN+rVV10 put 18 of 19, mostly of small molecules on silicon and metals, lower against the gas than experiments do, and was off by 0.38 eV on average (76% of their mean size, or 3.7 decades in a rate at 250 °C), and rev-vdW-DF2 by 0.30 eV (59%). A second check judged r²SCAN+rVV10's mean errors by pass marks that we fixed beforehand. Its measurements are mostly of small molecules, and its desorptions mostly of weakly bound ones, near 200 K. The 55 free-energy barriers to desorption from metals were 22% off, mostly too high, which passes, but is no better than guessing one value for all (rev-vdW-DF2 was 30% off, mostly too low, and misses). Without Au and Ag r²SCAN+rVV10's error is 32%, which would miss. The 31 on bare oxides and graphite were 18% off, which passes (rev-vdW-DF2 was 29% off, and misses). The 20 prefactors of desorption were 1.5 decades off, mostly too high, which only just passes, but is no better than guessing one value for all. The 16 free-energy barriers to a first reaction on metals were 26% off, mostly too low, which misses (rev-vdW-DF2 was 26% off, mostly too low, and misses). The 14 free-energy barriers to a layer's decomposition on metals were 51% off, mostly too high, which misses, and is no better than guessing one value for all (rev-vdW-DF2 was 50% off, and misses). The worst was four times too high, in a perfect layer that left its fragments no free site, and 3 more layers gave no value. The 10 chances that a precursor reacts at a collision were 4.2 decades off, too high in 8, which misses, and is no better than guessing one value for all (rev-vdW-DF2 was 4.0 decades off, too high in 8, and misses). About half of those references are our estimates from the dose that saturates a face, whereas the calculation is for its best site. The 12 chances that H₂ or CH₄ reacts at a collision with a metal were 1.6 decades off, too high in 12, which passes (rev-vdW-DF2 was 1.0 decades off, too high in 10, and passes). The 43 full layers' densities were 27% off, which misses. On metals the outcome was right for 42 of 43 molecules that react on heating, and 18 of 27 that leave whole, which misses. Another 5 of its slowest cases hadn't ended. No rate was checked for a precursor of Mo, Ru or Hf, on a native oxide, or for any precursor on a layer.", "In r²SCAN+rVV10, 39 bound states moved by 0.02 eV on average (1% of the binding), and by 0.2 eV at most. The tops of 34 fastest reactions moved by 0.11 eV (11% of the barrier): four were lower by 0.1 to 0.5 eV, and three were higher, the worst by 0.8 and 1.2 eV. Once a slower reaction's top fell by 0.5 eV, which made it the fastest. Both searches share their potentials and their rules for sites, so they can miss the same path.", "Outside the rates, energies are electronic ones, extrapolated to no smearing, with no zero-point, thermal or entropy terms and no spin–orbit coupling. They hold for this slab and coverage, and the slab's size wasn't varied for this case.", "The face is one ideal slab, without steps, defects or impurities other than any that its description names, and it carries one such molecule in each cell.", "These are calculated steps on ideal slabs, and no forecast of whether or where a film grows, even where the methods agree. A rule that we built on such steps called 22 of 50 published cases of selective deposition rightly (44%), where always saying “no selectivity” gets 25.", "The SiO₂ slab isn't in its lowest form. The values here count from the slab as it was prepared, unless they say otherwise."], "doubts": ["This is one patch of 1.5 nm² of one glass, whose sites differ from each other and from other patches'. It has strained small rings, and hollows about 5 Å deep."], "binding": {"value": {"quantity": "adsorption energy, which is negative where it binds. With its sign turned it's the barrier to desorption, if none lies in the way of adsorption", "eV": {"r²SCAN+rVV10": -0.7, "HSE06-D3(BJ)": -0.83, "optB88-vdW": -0.87, "rev-vdW-DF2": -0.6, "ωB97M-V": -0.75}, "agreement": "The slab's 5 methods with dispersion agree on the sign, and span 0.27 eV, or 39% of r²SCAN+rVV10's value."}, "relaxed_poses_above_the_lowest_in_r²SCAN+rVV10_eV": "0.00, 0.01, 0.01, 0.01, 0.04, 0.04. These are the relaxations' own energies, before any search for a lower magnetic state.", "held_by": "1 hydrogen bond between its Cl and the face's H", "shortest_distances_Å": {"its Cl to the face's H": 2.41}, "states": {"the surface alone": {"bonded_neighbours_Å": {"O98": "H99 0.98, Si74 1.59", "H101": "O100 0.96"}, "bader_charges_e": {"O98": -1.49, "H101": 0.62}, "gap_eV": {"r²SCAN+rVV10": 6.22, "HSE06-D3(BJ)": 7.34}, "band_edges_from_the_vacuum_eV": {"r²SCAN+rVV10": {"highest_filled": -8.15, "lowest_empty": -1.93}, "HSE06-D3(BJ)": {"highest_filled": -9.09, "lowest_empty": -1.75}}, "dipole_e_Å": -0.49}, "the free molecule": {"bonded_neighbours_Å": {"Sn102": "Cl106 2.30, Cl104 2.30, Cl105 2.30, Cl103 2.30", "Cl106": "Sn102 2.30"}, "bader_charges_e": {"Sn102": 2.08, "Cl106": -0.52}, "homo_lumo_gap_eV": {"r²SCAN+rVV10": 4.75, "HSE06-D3(BJ)": 5.72}}, "the bound molecule": {"bonded_neighbours_Å": {"O98": "H99 0.99, Si74 1.62", "H101": "O100 0.97", "Sn102": "Cl103 2.29, Cl105 2.29, Cl104 2.29, Cl106 2.35", "Cl106": "Sn102 2.35"}, "bader_charges_e": {"O98": -1.49, "H101": 0.62, "Sn102": 2.1, "Cl106": -0.58, "sum over the atoms from the gas": 0.02}, "gap_eV": {"r²SCAN+rVV10": 4.36, "HSE06-D3(BJ)": 5.42}, "dipole_e_Å": -0.53}}, "vibrations": {"method": "r²SCAN+rVV10, harmonic, with imaginary wavenumbers written as negative", "moving_atoms": "Cl4Sn", "zero_point_energy_less_the_reactants_eV": 0.01, "wavenumbers_per_cm": [404, 400, 358, 342, 134, 128, 126, 108, 101, 64, 55, 40, 32, 24, 20]}, "positions_Å": "Si74 7.33 1.91 14.85; O98 6.98 2.89 16.09; H99 7.45 3.75 16.04; O100 -0.89 5.32 15.86; H101 -0.05 4.98 16.20; Sn102 4.30 4.18 16.38; Cl103 5.62 4.97 18.07; Cl104 4.84 4.91 14.27; Cl105 3.69 1.97 16.48; Cl106 2.27 5.30 16.78"}, "reactions": [{"sort": "exchange of its Cl with the face's O–H", "equation": "O–H* + SnCl₄ → O–SnCl₃* + HCl", "reacting_bonds": {"where_the_path's_search_began": "at an OH bonded to one Si, with the proton of a neighbour, an OH bonded to one Si", "bonds_to_form": ["H97–Cl105", "Sn102–O98"], "bonds_to_break": ["O96–H97"], "pairs_that_the_search_drew_together": ["H99–O96"], "bonds_free_to_break_or_stay": ["Sn102–Cl105", "O98–H99"]}, "outcome": "One saddle was found on the path. Another proposed path has a saddle 0.21 eV lower in r²SCAN+rVV10, but was passed over, as its product was poorer or its other stages higher or not found. The product has a lower form, which DFT relaxed from another start, and the way to it wasn't calculated.", "clusters": "A value “on a cluster” is the slab's in ωB97M-V, plus the named method's less ωB97M-V's on H8Cl4O2Si2Sn, which is cut from each structure around the reacting atoms, with H on its 6 cut bonds. A gas is its own cluster. Those runs are the DFT code's, all-electron and scalar-relativistic, with the functionals in x2c-TZVPPall with added diffuse functions, and with no counterpoise correction. CCSD(T) is on restricted Hartree–Fock orbitals, with a frozen core and frozen natural orbitals, in x2c-TZVPPall, and MP2 adds the step to x2c-QZVPPall with diffuse functions, without extrapolating. Whatever the cluster leaves out, such as most of a molecule's binding by dispersion, stays the hybrid's. As a test of the cut, the change from r²SCAN+rVV10 to ωB97M-V in the barrier differs by 0.00 eV between cluster and slab, or 0% of that value.", "values": [{"quantity": "barrier, from the bound molecule to the highest saddle", "eV": {"r²SCAN+rVV10": 0.72, "HSE06-D3(BJ)": 0.88, "optB88-vdW": 0.89, "rev-vdW-DF2": 0.76, "ωB97M-V": 0.91}, "agreement": "The slab's 5 methods with dispersion span 0.19 eV, or 26% of r²SCAN+rVV10's value."}, {"quantity": "energy of the highest saddle, from the reactants apart", "eV": {"r²SCAN+rVV10": 0.02, "CCSD(T) on a cluster": 0.21, "HSE06-D3(BJ)": 0.05, "optB88-vdW": 0.02, "rev-vdW-DF2": 0.15, "ωB97M-V": 0.17}, "agreement": "The slab's 5 methods with dispersion agree on the sign, and span 0.15 eV."}, {"quantity": "reaction energy with all the products on the surface, from the reactants apart", "eV": {"r²SCAN+rVV10": -0.06, "CCSD(T) on a cluster": -0.07, "HSE06-D3(BJ)": -0.08, "optB88-vdW": -0.13, "rev-vdW-DF2": 0.04, "ωB97M-V": -0.03}, "agreement": "The slab's 5 methods with dispersion disagree on the sign, and span 0.17 eV, about a value near zero."}, {"quantity": "reaction energy with the by-product in the gas, from the reactants apart", "eV": {"r²SCAN+rVV10": 0.31, "CCSD(T) on a cluster": 0.2, "HSE06-D3(BJ)": 0.22, "optB88-vdW": 0.17, "rev-vdW-DF2": 0.33, "ωB97M-V": 0.25}, "agreement": "The slab's 5 methods with dispersion agree on the sign, and span 0.16 eV, or 52% of r²SCAN+rVV10's value."}, {"quantity": "the same, with the product in its settled form", "eV": {"r²SCAN+rVV10": 0.16, "HSE06-D3(BJ)": 0.22, "optB88-vdW": 0.2, "rev-vdW-DF2": 0.34, "ωB97M-V": 0.13}, "agreement": "The slab's 5 methods with dispersion agree on the sign, and span 0.21 eV, or 131% of r²SCAN+rVV10's value."}, {"quantity": "desorption energy of the by-product, which includes the surface's relaxation afterwards, with no barrier searched for", "eV": {"r²SCAN+rVV10": 0.36, "CCSD(T) on a cluster": 0.26, "HSE06-D3(BJ)": 0.31, "optB88-vdW": 0.3, "rev-vdW-DF2": 0.28, "ωB97M-V": 0.28}, "agreement": "The slab's 5 methods with dispersion agree on the sign, and span 0.08 eV, or 22% of r²SCAN+rVV10's value."}], "states": [{"state": "the path's start", "is": "a minimum", "energy_eV": -0.66, "lengths_Å": {"H97–Cl105": 2.68, "Sn102–O98": 2.39, "O96–H97": 0.97, "H99–O96": 1.58, "Sn102–Cl105": 2.36, "O98–H99": 1.0}, "bonded_neighbours_Å": {"O96": "H97 0.97, Si72 1.64", "H97": "O96 0.97", "O98": "H99 1.00, Si74 1.63, Sn102 2.39", "H99": "O98 1.00", "Sn102": "Cl103 2.31, Cl104 2.31, Cl106 2.33, Cl105 2.36, O98 2.39", "Cl105": "Sn102 2.36"}, "bader_charges_e": {"O96": -1.46, "H97": 0.65, "O98": -1.49, "H99": 0.67, "Sn102": 2.15, "Cl105": -0.58, "sum over the atoms from the gas": -0.03}, "gap_eV": {"r²SCAN+rVV10": 4.1, "HSE06-D3(BJ)": 5.06}, "dipole_e_Å": -0.97}, {"state": "the saddle", "is": "a saddle", "energy_eV": 0.02, "lengths_Å": {"H97–Cl105": 1.56, "Sn102–O98": 1.98, "O96–H97": 1.21, "H99–O96": 0.99, "Sn102–Cl105": 3.19, "O98–H99": 1.63}, "angles_deg": {"O96–H97–Cl105": 169, "Sn102–Cl105–H97": 84, "Cl105–Sn102–O98": 71, "H99–O98–Sn102": 121}, "imaginary_wavenumber_per_cm": 85, "bonded_neighbours_Å": {"O96": "H99 0.99, H97 1.21, Si72 1.66", "H97": "O96 1.21, Cl105 1.56", "O98": "Si74 1.62, Sn102 1.98", "H99": "O96 0.99", "Sn102": "O98 1.98, Cl106 2.29, Cl104 2.29, Cl103 2.30", "Cl105": "H97 1.56"}, "bader_charges_e": {"O96": -1.43, "H97": 0.56, "O98": -1.48, "H99": 0.68, "Sn102": 2.2, "Cl105": -0.63}, "gap_eV": {"r²SCAN+rVV10": 4.13, "HSE06-D3(BJ)": 5.1}, "dipole_e_Å": -0.74}, {"state": "the path's end", "is": "a minimum", "energy_eV": -0.06, "lengths_Å": {"H97–Cl105": 1.33, "Sn102–O98": 1.96, "O96–H97": 1.68, "H99–O96": 0.97, "Sn102–Cl105": 4.01, "O98–H99": 1.73}, "bonded_neighbours_Å": {"O96": "H99 0.97, Si72 1.63", "H97": "Cl105 1.33", "O98": "Si74 1.62, Sn102 1.96", "H99": "O96 0.97", "Sn102": "O98 1.96, Cl106 2.28, Cl103 2.29, Cl104 2.29", "Cl105": "H97 1.33"}, "bader_charges_e": {"O96": -1.47, "H97": 0.42, "O98": -1.48, "H99": 0.65, "Sn102": 2.21, "Cl105": -0.44}, "gap_eV": {"r²SCAN+rVV10": 4.36, "HSE06-D3(BJ)": 5.51}, "dipole_e_Å": -0.49}, {"state": "the surface after the step", "is": "a minimum", "lengths_Å": {"Sn102–O98": 1.97, "H99–O96": 0.97, "O98–H99": 1.74}, "bonded_neighbours_Å": {"O96": "H99 0.97, Si72 1.62", "O98": "Si74 1.63, Sn102 1.97", "H99": "O96 0.97", "Sn102": "O98 1.97, Cl104 2.29, Cl106 2.29, Cl103 2.29"}, "bader_charges_e": {"O96": -1.49, "O98": -1.47, "H99": 0.65, "Sn102": 2.2}, "gap_eV": {"r²SCAN+rVV10": 4.21, "HSE06-D3(BJ)": 5.46}, "band_edges_from_the_vacuum_eV": {"r²SCAN+rVV10": {"highest_filled": -8.18, "lowest_empty": -3.97}, "HSE06-D3(BJ)": {"highest_filled": -9.11, "lowest_empty": -3.65}}, "dipole_e_Å": -0.52}, {"state": "the leaving gas", "is": "a molecule of HCl", "lengths_Å": {"H97–Cl105": 1.28}, "bonded_neighbours_Å": {"H97": "Cl105 1.28", "Cl105": "H97 1.28"}, "bader_charges_e": {"H97": 0.29, "Cl105": -0.29}, "homo_lumo_gap_eV": {"r²SCAN+rVV10": 7.77, "HSE06-D3(BJ)": 8.29}}, {"state": "the settled product", "bonded_neighbours_Å": {"O96": "Si72 1.61, Sn102 1.94", "O98": "H99 0.97, Si74 1.66, Sn102 2.33", "H99": "O98 0.97", "Sn102": "O96 1.94, O98 2.33, Cl104 2.31, Cl103 2.33, Cl106 2.35"}, "bader_charges_e": {"O96": -1.46, "O98": -1.43, "H99": 0.64, "Sn102": 2.28}, "gap_eV": {"r²SCAN+rVV10": 4.63, "HSE06-D3(BJ)": 5.65}, "dipole_e_Å": -0.58}], "vibrations_at_its_top": {"method": "r²SCAN+rVV10, harmonic, with imaginary wavenumbers written as negative", "moving_atoms": "H3Cl4O2Sn", "zero_point_energy_less_the_reactants_eV": -0.12, "wavenumbers_per_cm": [3546, 3218, 1478, 1048, 938, 866, 849, 817, 716, 576, 454, 410, 400, 384, 367, 320, 270, 207, 174, 162, 146, 123, 96, 86, 65, 58, 52, 26, 17, -61]}, "positions_Å": {"the saddle": "Si72 8.25 6.40 14.74; Si74 7.31 1.84 14.80; O96 8.20 4.98 15.60; H97 8.96 4.51 16.41; O98 7.04 2.80 16.08; H99 7.47 4.31 15.63; Sn102 6.90 2.31 17.99; Cl103 4.80 1.36 18.07; Cl104 8.34 0.62 18.56; Cl105 9.74 3.66 17.46; Cl106 6.76 4.22 19.23", "the surface after the step": "Si72 8.27 6.32 14.71; Si74 7.39 1.86 14.83; O96 8.54 4.95 15.52; O98 7.06 2.80 16.12; H99 7.85 4.33 15.80; Sn102 5.28 2.73 16.96; Cl103 3.68 2.95 15.33; Cl104 5.07 0.79 18.15; Cl106 5.31 4.56 18.33"}}], "rates": {"about": "Rates are by transition-state theory, from each named method's energies on r²SCAN+rVV10's structures, with a value for each temperature. The spread is the range of the methods' logarithms. rev-vdW-DF2 and optB88-vdW are close kin, so their agreement shows little. Gases are ideal, with their translation, rigid rotation, symmetry number and spin. Calculated vibrations are r²SCAN+rVV10's harmonic ones, of the whole molecule and of the surface's light atoms that it engages. A small imaginary one counts as real, and any under 50 cm⁻¹ is raised to that. Every site is taken to cover 0.2 nm², to match the calculated one, to ignore its neighbours and to trap each molecule that strikes it while it's empty. Desorption follows from that by detailed balance. “At once” marks a constant over kT/h, about 10¹³ s⁻¹, where this theory fails and no spread is given. A reaction's rate is how fast an unreacted site is converted for good, if that were its only reaction. A product can fall back until its by-product leaves, or until a further step uses it up, which is assumed to take a second. Only the time that a site spends unreacted is counted, so a rate can exceed that step's. The rate includes the wait for a molecule, so it can't exceed the collisions, and methods that all reach that limit may still differ on the barrier. Tunnelling, other conformers and a weakly bound molecule's free gliding are left out, so the spread isn't the whole error. These are single steps on an ideal face, and not rates of growth.", "celsius": [150, 250, 350, 450], "gas_pressure_Pa": 10, "log10_collisions_with_a_site_per_second": [4.2, 4.2, 4.1, 4.1], "the_whole_molecule": {"vibrations": "calculated", "entropy_of_adsorption_J_per_mol_K_at_250_C_and_1_bar": -159, "desorption": {"log10_prefactor_per_second_at_250_C": 16.2, "arrhenius_activation_energy_eV_at_250_C": {"r²SCAN+rVV10": 0.59, "rev-vdW-DF2": 0.49, "optB88-vdW": 0.76, "HSE06-D3(BJ)": 0.72, "ωB97M-V": 0.63}, "log10_rate_constant_per_second": {"r²SCAN+rVV10": [9.2, 10.5, 11.4, 12.1], "rev-vdW-DF2": [10.3, 11.5, 12.2, 12.7], "optB88-vdW": [7.2, 8.9, 10.1, 10.9], "HSE06-D3(BJ)": [7.6, 9.3, 10.4, 11.2], "ωB97M-V": [8.7, 10.1, 11.1, 11.8], "spread": [3.1, 2.6, 2.1, 1.8]}}, "log10_share_of_sites_taken_if_it_did_not_react": {"r²SCAN+rVV10": [-5.0, -6.4, -7.3, -8.0], "rev-vdW-DF2": [-6.1, -7.3, -8.1, -8.7], "optB88-vdW": [-3.0, -4.8, -6.0, -6.8], "HSE06-D3(BJ)": [-3.4, -5.1, -6.3, -7.1], "ωB97M-V": [-4.5, -6.0, -7.0, -7.7], "spread": [3.1, 2.5, 2.1, 1.9]}}, "reactions": [{"equation": "O–H* + SnCl₄ → O–SnCl₃* + HCl", "vibrations": "calculated", "over_its_transition_state_from_the_bound_molecule": {"log10_prefactor_per_second_at_250_C": 11.8, "arrhenius_activation_energy_eV_at_250_C": {"r²SCAN+rVV10": 0.57, "rev-vdW-DF2": 0.61, "optB88-vdW": 0.74, "HSE06-D3(BJ)": 0.73, "ωB97M-V": 0.76}, "log10_rate_constant_per_second": {"r²SCAN+rVV10": [5.0, 6.3, 7.2, 7.8], "rev-vdW-DF2": [4.6, 6.0, 6.9, 7.6], "optB88-vdW": [3.0, 4.7, 5.8, 6.7], "HSE06-D3(BJ)": [3.1, 4.7, 5.9, 6.7], "ωB97M-V": [2.7, 4.4, 5.6, 6.5], "spread": [2.3, 1.9, 1.6, 1.3]}}, "log10_reverse_rate_constant_per_second": {"r²SCAN+rVV10": [11.5, 11.5, 11.5, 11.6], "rev-vdW-DF2": [11.1, 11.2, 11.3, 11.3], "optB88-vdW": [10.6, 10.8, 11.0, 11.1], "HSE06-D3(BJ)": [10.8, 10.9, 11.1, 11.1], "ωB97M-V": [10.0, 10.3, 10.5, 10.7], "spread": [1.5, 1.2, 1.0, 0.9]}, "desorption_of_its_by_product": {"log10_prefactor_per_second_at_250_C": 15.2, "arrhenius_activation_energy_eV_at_250_C": {"r²SCAN+rVV10": 0.29, "HSE06-D3(BJ)": 0.23}, "log10_rate_constant_per_second": {"r²SCAN+rVV10": [11.8, 12.5, 12.9, "at once"], "rev-vdW-DF2": [12.7, "at once", "at once", "at once"], "optB88-vdW": [12.5, "at once", "at once", "at once"], "HSE06-D3(BJ)": [12.4, 13.0, "at once", "at once"], "ωB97M-V": [12.7, "at once", "at once", "at once"], "spread": [0.9, null, null, null]}}, "log10_chance_that_a_colliding_molecule_reacts_before_it_leaves": {"r²SCAN+rVV10": [-4.4, -4.3, -4.3, -4.3], "rev-vdW-DF2": [-5.8, -5.5, -5.3, -5.2], "optB88-vdW": [-4.2, -4.2, -4.3, -4.2], "HSE06-D3(BJ)": [-4.6, -4.6, -4.5, -4.5], "ωB97M-V": [-5.9, -5.7, -5.5, -5.3], "spread": [1.7, 1.5, 1.2, 1.1]}, "log10_rate_per_site_per_second": {"r²SCAN+rVV10": [-0.2, -0.1, -0.2, -0.2], "rev-vdW-DF2": [-1.6, -1.4, -1.2, -1.1], "optB88-vdW": [0.0, -0.1, -0.1, -0.2], "HSE06-D3(BJ)": [-0.4, -0.4, -0.4, -0.4], "ωB97M-V": [-1.7, -1.5, -1.3, -1.2], "spread": [1.7, 1.4, 1.2, 1.0]}}]}, "run_times": ["placing of the adsorbate's starts, by geometry alone: 3 s on 4 vCPUs (AMD EPYC).", "relaxations with a learned potential, and not DFT, 2 runs (106 atoms): 2 to 33 s each on one shared H100.", "anneals by molecular dynamics, and relaxations with a learned potential, and not DFT, 2 runs (104 to 106 atoms): 25 to 35 s each on one shared H100.", "search for poses with the learned potential PET-MAD-S 1.6.0 and D3 (106 atoms): 1,241 s on 16 vCPUs (AMD EPYC).", "r²SCAN+rVV10 relaxation, with the learned potential PET-MAD choosing the steps, 11 runs (101 to 106 atoms): 36 to 214 s each on 16 vCPUs (AMD EPYC, Intel Xeon).", "r²SCAN+rVV10 single point, with a search for lower electronic states, 9 runs (101 to 106 atoms): 43 to 225 s each on 16 vCPUs (AMD EPYC, Intel Xeon).", "r²SCAN+rVV10 relaxation of a molecule in the DFT code, with the learned potential PET-MAD choosing the steps, 2 runs (2 to 5 atoms): 20 to 23 s each on 8 vCPUs (AMD EPYC).", "r²SCAN+rVV10 single point of a molecule in the DFT code, with a search for lower electronic states, 2 runs (2 to 5 atoms): 20 to 30 s each on 8 vCPUs (AMD EPYC).", "search for the step's paths with the learned potential PET-MAD and D3(BJ) (106 atoms): 4,358 s on 16 vCPUs (AMD EPYC).", "first guesses at the step's saddles with the learned potential PET-MAD and D3(BJ) (106 atoms): 540 s on 16 vCPUs (AMD EPYC).", "searches for saddles and their ends with a learned potential, and not DFT, 3 runs (106 atoms): 45 to 189 s each on one shared H100.", "turning groups about their bonds, with no energies: 2 s on 4 vCPUs (Intel Xeon).", "checks of the proposed structures with the learned potential PET-MAD and D3(BJ) (106 atoms): 897 s on 8 vCPUs (AMD EPYC).", "r²SCAN+rVV10 search for saddles and their ends in the DFT code, with the learned potential PET-MAD choosing the steps (106 atoms): 932 s on 32 vCPUs (Intel Xeon).", "rev-vdW-DF2 single point of a molecule in the DFT code, with a search for lower electronic states, 2 runs (2 to 5 atoms): 17 to 49 s each on 8 vCPUs (AMD EPYC, Intel Xeon).", "optB88-vdW single point of a molecule in the DFT code, with a search for lower electronic states, 2 runs (2 to 5 atoms): 17 to 54 s each on 8 vCPUs (AMD EPYC, Intel Xeon).", "HSE06-D3(BJ) single point of a molecule in the DFT code, with a search for lower electronic states, 2 runs (2 to 5 atoms): 10 to 63 s each on 8 vCPUs (AMD EPYC, Intel Xeon).", "ωB97M-V single point of a molecule in the DFT code, with a search for lower electronic states, 2 runs (2 to 5 atoms): 38 to 151 s each on 8 vCPUs (AMD EPYC, Intel Xeon).", "rev-vdW-DF2 single point, with a search for lower electronic states, 3 runs (101 to 106 atoms): 30 to 70 s each on 16 vCPUs (AMD EPYC).", "optB88-vdW single point, with a search for lower electronic states, 3 runs (101 to 106 atoms): 28 to 123 s each on 16 vCPUs (AMD EPYC, Intel Xeon).", "HSE06-D3(BJ) single point, with a search for lower electronic states (101 atoms): 16 s on one H200.", "ωB97M-V single point, with a search for lower electronic states (101 atoms): 32 s on one H200.", "rev-vdW-DF2 single points on 4 structures in the DFT code, with a search for lower electronic states (106 atoms): 291 s on 16 vCPUs (Intel Xeon).", "optB88-vdW single points on 4 structures in the DFT code, with a search for lower electronic states (106 atoms): 479 s on 16 vCPUs (Intel Xeon).", "HSE06-D3(BJ) single points on 4 structures in the DFT code, with a search for lower electronic states (106 atoms): 1,873 s on 16 vCPUs (Intel Xeon).", "ωB97M-V single points on 4 structures in the DFT code, with a search for lower electronic states (106 atoms): 5,919 s on 16 vCPUs (Intel Xeon).", "r²SCAN+rVV10 force constants by finite differences in the DFT code, 6 runs (101 to 106 atoms): 214 to 1,634 s each on 16 vCPUs (AMD EPYC, Intel Xeon).", "r²SCAN+rVV10 force constants by finite differences in the DFT code, 2 runs (2 to 5 atoms): 60 to 278 s each on 8 vCPUs (Intel Xeon).", "HSE06-D3(BJ) single point, with a search for lower electronic states, 2 runs (104 to 106 atoms): 182 to 304 s each on 16 vCPUs (AMD EPYC).", "ωB97M-V single point, with a search for lower electronic states, 2 runs (104 to 106 atoms): 599 to 688 s each on 16 vCPUs (AMD EPYC, Intel Xeon).", "single points of a molecule or a capped cluster in HSE06-D3(BJ), ωB97M-V, r²SCAN+rVV10, in a triple-zeta basis, in the DFT code, 7 runs (2 to 17 atoms): 9 to 57 s each on 8 vCPUs (Intel Xeon).", "CCSD(T) of a molecule or a capped cluster in a triple-zeta basis, with MP2 in a quadruple-zeta one, in the DFT code, 2 runs (2 to 12 atoms): 9 to 71 s each on 8 vCPUs (Intel Xeon).", "CCSD(T) of a molecule or a capped cluster in a triple-zeta basis, with MP2 in a quadruple-zeta one, in the DFT code, 2 runs (5 to 15 atoms): 29 to 57 s each on 16 vCPUs (AMD EPYC).", "CCSD(T) of a molecule or a capped cluster in a triple-zeta basis, with MP2 in a quadruple-zeta one, in the DFT code, 3 runs (17 atoms): 36 to 143 s each on 32 vCPUs (AMD EPYC, Intel Xeon)."]}